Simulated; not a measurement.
{"material": "IrTe₂ on AlGaAs₂(110)", "family": "metallic compounds on III–V and II–VI semiconductors", "design": {"semiconductor": "AlGaAs2", "face": "(110)", "contact": "IrTe2"}, "name": "IrTe₂ on AlGaAs₂(110)", "semiconductor": "AlGaAs2", "semiconductor_face": "(110)", "contact": "IrTe2", "contact_structure": "relaxed from COD 9009106", "contact_space_group": "P-3m1", "spin": "none, so any magnetic order is left out", "terminating_element": null, "segregated_element": null, "method": "Periodic cells of alternating semiconductor and contact, each with two interfaces and its own orientation of the contact, which takes the strain. The learned potential PET-MAD chose each cell's endings and arrangement. Our DFT code then relaxed all but the semiconductor's middle in r²SCAN (PAW, 480 eV). A barrier joins r²SCAN's Fermi level to the bulk's HSE06 band edges through the electrostatic potential in that middle, with spin–orbit coupling in the valence edge. It and the interface energy are means of the cell's two interfaces. The interface energy is against the bulk semiconductor and the strained contact, whose strain energy is the learned potential's, at the chemical potentials given, which are in the middle of any range that is left free, and against the pure element for any added atoms. That with no reservoir has each cell at the potentials that favour it least, of those that the two crystals allow with the difference between the two mixed elements held as given. A relaxation has settled once its forces are under 0.12 eV/Å and the next step promises under 0.03 eV, or once they are under 0.35 eV/Å and two steps have gained under 0.03 eV.", "check_against_measurements": {"summary": "This method failed its comparison with measurements on such contacts. Against 47 published barriers of cleanly laid contacts on III–V crystals, nearly all pure metals and two on an antimony-covered face, it was 0.30 eV off (root mean square), and 0.19 eV too low on average. The difference between two contacts on one crystal was 0.22 eV off, which is worse than the 0.17 eV of predicting none, though the difference between two semiconductors under one metal did beat that. These compounds, the ordered alloys and interface energies are unchecked. So these values are this method's, and aren't known to be a real contact's.", "properties": {}}, "notes": ["arsenic's chemical potential is against its layers as r²SCAN relaxed them, which lie much further apart than in grey arsenic", "every interface is clean and at 0 K; the search lets the outer 3 to 4 Å of each crystal mix, which for a reactive metal can take up most or all of the contact, as that may be only 11 Å thick", "the search is short and can miss the lowest arrangement, and the barriers have no image lowering or band bending", "the k-mesh is shifted to leave out the zone's centre, so states at a band's very edge aren't sampled; a negative barrier means that the Fermi level lies in the band, and its size is rough", "VASP supplied the band edges' small steps from the k-mesh to the true extrema, and the spin–orbit shift", "the two mixed elements' chemical potentials differ as the energies of formation of AlAs and GaAs do, or as nearly as the contact allows", "AlGaAs₂ is an ordered crystal, which stands for the alloy with equal parts", "a parent compound's calculated gap is 0.2 to 0.4 eV too narrow, so this crystal's is probably narrower than the real alloy's"], "electron_barrier_eV": 0.95, "hole_barrier_eV": 0.79, "hse06_band_gap_eV": 1.74, "interface_energy_J_per_m2": 0.52, "interface_energy_with_no_reservoir_J_per_m2": 0.66, "values_are": "means over the cells", "cells_without_a_result": 0, "barrier_standard_error_eV": 0.12, "barrier_standard_error_is": "from these cells' scatter", "chemical_potentials_against_the_elements_eV": {"Al": -0.79, "Ga": -0.45, "As": -0.45, "Ir": -0.46, "Te": -0.23}, "cells": [{"contact_face": "(10-10)", "contact_strains_percent": [2.2, 1.4], "area_angstrom2": 45.5, "formula": "Al14As28Ga14Ir8Te16", "electron_barrier_eV": 1.07, "hole_barrier_eV": 0.67, "interface_energy_J_per_m2": 0.38, "rough_electron_barriers_at_the_semiconductors_upper_and_lower_faces_from_the_field_in_its_middle_eV": [1.14, 0.99], "k_mesh": [4, 4, 1], "largest_force_eV_per_angstrom": 0.022, "relaxation_settled": true, "thickest_mixed_layer_angstrom": 0.0, "contact_atoms": 24, "contact_atoms_over_3.6_angstrom_from_the_semiconductors": 16, "structure_from_the_learned_potential": {"lattice_angstrom": [[4.015, 5.667, 0.0], [-4.015, 5.667, 0.0], [-2.039, 0.093, 41.658]], "species": ["Te", "Te", "Ir", "Ir", "Te", "Te", "As", "As", "Ga", "Ga", "Al", "Al", "As", "As", "As", "As", "Ga", "Ga", "Al", "Al", "As", "As", "Ga", "As", "Ga", "As", "Al", "Al", "As", "As", "Ga", "As", "Ga", "As", "Al", "Al", "As", "As", "Ga", "As", "Ga", "As", "Al", "Al", "As", "As", "Ga", "As", "Ga", "As", "As", "As", "Al", "Al", "Ga", "Ga", "As", "As", "As", "As", "Al", "Al", "Te", "Te", "Ir", "Ir", "Te", "Te", "Te", "Te", "Ir", "Ir", "Te", "Te", "Te", "Te", "Ir", "Ir", "Te", "Te"], "cartesian_positions_angstrom": [[0.011, 6.74, -17.593], [0.011, 1.075, -17.593], [2.015, 8.154, -16.564], [-1.998, 8.154, -16.564], [0.009, 9.749, -15.969], [0.009, 4.081, -15.97], [-1.998, 7.117, -14.211], [2.017, 7.118, -14.211], [0.008, 11.404, -13.861], [0.008, 5.738, -13.862], [-2.002, 8.482, -12.129], [2.012, 8.482, -12.129], [0.005, 9.885, -11.987], [0.005, 4.219, -11.988], [-2.003, 7.087, -10.081], [2.011, 7.087, -10.08], [0.004, 11.329, -9.995], [0.003, 5.662, -9.995], [2.008, 8.488, -8.047], [-2.006, 8.488, -8.047], [0.001, 9.899, -8.014], [0.001, 4.233, -8.014], [4.015, 5.667, -6.022], [-2.007, 7.089, -6.022], [0.0, 5.667, -6.022], [2.007, 7.089, -6.022], [2.007, 2.833, -4.015], [2.007, 8.5, -4.015], [0.0, 9.911, -4.015], [0.0, 4.245, -4.015], [4.015, 5.667, -2.007], [-2.007, 7.089, -2.007], [0.0, 5.667, -2.007], [2.007, 7.089, -2.007], [-2.007, 8.5, 0.0], [2.007, 8.5, 0.0], [0.0, 9.911, 0.0], [0.0, 4.245, 0.0], [4.015, 5.667, 2.007], [-2.007, 7.089, 2.007], [0.0, 5.667, 2.007], [2.007, 7.089, 2.007], [-2.007, 8.5, 4.015], [2.007, 8.5, 4.015], [0.0, 9.911, 4.015], [0.0, 4.245, 4.015], [4.015, 5.667, 6.022], [-2.007, 7.089, 6.022], [0.0, 5.667, 6.022], [2.007, 7.089, 6.022], [-0.004, 9.889, 7.998], [-0.004, 4.222, 7.998], [2.004, 8.478, 8.065], [-2.011, 8.478, 8.065], [-0.003, 11.36, 9.947], [-0.003, 5.694, 9.947], [2.005, 7.104, 10.12], [-2.01, 7.103, 10.12], [-0.011, 4.122, 11.83], [-0.011, 9.788, 11.829], [-2.019, 8.344, 12.329], [1.996, 8.344, 12.329], [-0.007, 5.686, 13.932], [-0.007, 11.352, 13.932], [2.0, 7.212, 14.509], [-2.016, 7.212, 14.509], [-0.007, 2.904, 15.626], [-0.007, 8.571, 15.625], [-2.01, 6.075, 17.145], [2.005, 6.075, 17.145], [-0.001, 7.53, 18.12], [-0.001, 1.864, 18.12], [-2.011, 3.279, 19.162], [2.004, 3.279, 19.162], [-0.02, 0.594, 20.477], [-0.02, 6.261, 20.477], [-2.028, 7.667, 21.525], [1.986, 7.667, 21.525], [-0.022, 9.156, 22.51], [-0.022, 3.489, 22.51]]}, "structure_relaxed_in_r2scan": {"lattice_angstrom": [[4.015, 5.667, 0.0], [-4.015, 5.667, 0.0], [-2.02, 0.189, 41.563]], "species": ["Te", "Te", "Ir", "Ir", "Te", "Te", "As", "As", "Ga", "Ga", "Al", "Al", "As", "As", "As", "As", "Ga", "Ga", "Al", "Al", "As", "As", "Ga", "As", "Ga", "As", "Al", "Al", "As", "As", "Ga", "As", "Ga", "As", "Al", "Al", "As", "As", "Ga", "As", "Ga", "As", "Al", "Al", "As", "As", "Ga", "As", "Ga", "As", "As", "As", "Al", "Al", "Ga", "Ga", "As", "As", "As", "As", "Al", "Al", "Te", "Te", "Ir", "Ir", "Te", "Te", "Te", "Te", "Ir", "Ir", "Te", "Te", "Te", "Te", "Ir", "Ir", "Te", "Te"], "cartesian_positions_angstrom": [[0.003, 6.74, -17.559], [0.003, 1.073, -17.559], [2.011, 8.181, -16.535], [-2.004, 8.181, -16.535], [0.003, 9.764, -15.926], [0.003, 4.097, -15.926], [-2.005, 7.137, -14.189], [2.01, 7.137, -14.189], [0.003, 11.44, -13.834], [0.003, 5.774, -13.834], [-2.005, 8.488, -12.119], [2.01, 8.488, -12.119], [0.002, 9.893, -11.965], [0.002, 4.226, -11.965], [-2.006, 7.092, -10.075], [2.009, 7.092, -10.075], [0.002, 11.335, -9.99], [0.002, 5.668, -9.99], [2.009, 8.49, -8.044], [-2.006, 8.49, -8.044], [0.001, 9.906, -8.012], [0.001, 4.24, -8.012], [4.015, 5.667, -6.022], [-2.007, 7.089, -6.022], [0.0, 5.667, -6.022], [2.007, 7.089, -6.022], [2.007, 2.833, -4.015], [2.007, 8.5, -4.015], [0.0, 9.911, -4.015], [0.0, 4.245, -4.015], [4.015, 5.667, -2.007], [-2.007, 7.089, -2.007], [0.0, 5.667, -2.007], [2.007, 7.089, -2.007], [-2.007, 8.5, 0.0], [2.007, 8.5, 0.0], [0.0, 9.911, 0.0], [0.0, 4.245, 0.0], [4.015, 5.667, 2.007], [-2.007, 7.089, 2.007], [0.0, 5.667, 2.007], [2.007, 7.089, 2.007], [-2.007, 8.5, 4.015], [2.007, 8.5, 4.015], [0.0, 9.911, 4.015], [0.0, 4.245, 4.015], [4.015, 5.667, 6.022], [-2.007, 7.089, 6.022], [0.0, 5.667, 6.022], [2.007, 7.089, 6.022], [-0.002, 9.892, 7.997], [-0.002, 4.226, 7.997], [2.006, 8.476, 8.063], [-2.009, 8.476, 8.063], [-0.003, 11.347, 9.953], [-0.003, 5.68, 9.953], [2.004, 7.091, 10.106], [-2.01, 7.091, 10.106], [-0.005, 4.085, 11.821], [-0.005, 9.752, 11.821], [-2.012, 8.326, 12.315], [2.003, 8.326, 12.315], [-0.006, 5.689, 13.896], [-0.006, 11.355, 13.896], [2.001, 7.196, 14.492], [-2.014, 7.196, 14.492], [-0.007, 2.916, 15.595], [-0.007, 8.583, 15.595], [-2.016, 6.076, 17.121], [1.999, 6.076, 17.121], [-0.008, 7.552, 18.068], [-0.008, 1.885, 18.068], [-2.016, 3.314, 19.056], [1.999, 3.314, 19.056], [-0.009, 0.737, 20.494], [-0.009, 6.404, 20.494], [-2.017, 7.826, 21.494], [1.998, 7.826, 21.494], [-0.009, 9.296, 22.465], [-0.009, 3.629, 22.465]]}}, {"contact_face": "(10-10)", "contact_strains_percent": [2.4, 1.3], "area_angstrom2": 68.3, "formula": "Al21As37Ga18Ir9Te24", "electron_barrier_eV": 0.83, "hole_barrier_eV": 0.91, "interface_energy_J_per_m2": 0.66, "k_mesh": [4, 4, 1], "largest_force_eV_per_angstrom": 0.08, "relaxation_settled": true, "thickest_mixed_layer_angstrom": 0.1, "contact_atoms": 33, "contact_atoms_over_3.6_angstrom_from_the_semiconductors": 21, "structure_from_the_learned_potential": {"lattice_angstrom": [[4.015, 5.667, 0.0], [-8.029, 5.667, 0.0], [-0.79, 3.083, 38.473]], "species": ["Ir", "Ir", "Ir", "Te", "Te", "Te", "Te", "Te", "Te", "Al", "Al", "As", "Al", "As", "As", "As", "Ga", "As", "Ga", "Ga", "Al", "Al", "Al", "As", "As", "As", "Ga", "As", "Ga", "As", "Ga", "As", "Al", "Al", "Al", "As", "As", "As", "Ga", "As", "Ga", "As", "Ga", "As", "Al", "Al", "Al", "As", "As", "As", "Ga", "As", "Ga", "As", "Ga", "As", "Al", "Al", "Al", "As", "As", "As", "Ga", "As", "Ga", "As", "Ga", "As", "As", "As", "As", "Al", "Al", "Al", "Ga", "Ga", "As", "Ga", "As", "As", "As", "Al", "As", "Te", "Al", "Al", "Te", "Te", "Te", "Te", "Te", "Ir", "Ir", "Ir", "Te", "Te", "Te", "Te", "Te", "Te", "Ir", "Ir", "Ir", "Te", "Te", "Te", "Te", "Te", "Te"], "cartesian_positions_angstrom": [[-3.254, 10.089, -15.468], [-0.716, 2.412, -15.857], [-2.058, 6.104, -15.689], [-1.194, 8.455, -14.763], [-0.044, 4.7, -14.873], [-6.614, 6.95, -14.73], [1.813, 7.21, -13.889], [-3.516, 6.104, -13.46], [-4.126, 9.909, -12.627], [-6.234, 8.232, -12.326], [-2.08, 8.232, -12.247], [-0.004, 4.253, -12.116], [-1.999, 2.955, -11.816], [-4.078, 4.194, -11.76], [-6.029, 7.089, -10.135], [-1.974, 7.12, -10.04], [0.019, 5.684, -10.078], [2.033, 7.057, -9.972], [-4.005, 11.317, -10.093], [-3.995, 5.723, -9.906], [-6.049, 8.484, -8.066], [-1.988, 8.506, -8.018], [-1.993, 2.832, -7.992], [-0.002, 4.25, -8.066], [-4.017, 9.876, -8.087], [-4.003, 4.241, -7.981], [-4.015, 5.667, -6.022], [-2.007, 7.089, -6.022], [4.015, 5.667, -6.022], [-6.022, 7.089, -6.022], [0.0, 5.667, -6.022], [-2.007, 1.422, -6.022], [-2.007, 8.5, -4.015], [2.007, 2.833, -4.015], [-2.007, 2.833, -4.015], [-4.015, 4.245, -4.015], [-4.015, 9.911, -4.015], [0.0, 4.245, -4.015], [-4.015, 5.667, -2.007], [-2.007, 7.089, -2.007], [4.015, 5.667, -2.007], [-6.022, 7.089, -2.007], [0.0, 5.667, -2.007], [-2.007, 1.422, -2.007], [-2.007, 8.5, 0.0], [-6.022, 8.5, 0.0], [-2.007, 2.833, 0.0], [-4.015, 4.245, 0.0], [-4.015, 9.911, 0.0], [0.0, 4.245, 0.0], [-4.015, 5.667, 2.007], [-2.007, 7.089, 2.007], [4.015, 5.667, 2.007], [-6.022, 7.089, 2.007], [0.0, 5.667, 2.007], [-2.007, 1.422, 2.007], [-2.007, 8.5, 4.015], [-6.022, 8.5, 4.015], [-2.007, 2.833, 4.015], [-4.015, 4.245, 4.015], [-4.015, 9.911, 4.015], [0.0, 4.245, 4.015], [-4.015, 5.667, 6.022], [-2.007, 7.089, 6.022], [4.015, 5.667, 6.022], [-6.022, 7.089, 6.022], [0.0, 5.667, 6.022], [-2.007, 1.422, 6.022], [0.001, 4.237, 7.979], [-4.016, 4.194, 8.006], [-4.023, 9.93, 8.079], [-6.016, 8.505, 8.007], [-2.042, 8.493, 8.053], [-1.987, 2.805, 8.063], [-0.004, 5.727, 9.894], [-4.05, 5.677, 9.927], [-6.035, 7.099, 10.01], [-3.986, 11.284, 10.163], [-2.041, 7.081, 10.089], [2.042, 7.075, 10.126], [0.024, 4.217, 11.779], [-5.949, 8.566, 11.976], [-3.941, 9.9, 12.246], [-4.104, 4.346, 12.23], [-1.968, 2.854, 12.138], [-2.072, 8.188, 12.324], [0.042, 6.115, 13.553], [-6.143, 6.883, 13.952], [-3.127, 7.059, 14.693], [-1.885, 2.882, 14.804], [-4.682, 10.398, 15.106], [-1.292, 5.364, 15.703], [0.089, 1.454, 15.887], [-2.947, 9.004, 16.428], [0.58, 3.89, 16.944], [-0.68, 7.702, 16.946], [-6.159, 5.718, 17.305], [-1.387, 1.231, 18.162], [-2.643, 4.995, 17.988], [-4.386, 8.843, 18.513], [-2.229, 7.434, 19.081], [-7.611, 5.505, 19.517], [-0.755, 3.569, 19.278], [-0.278, 5.982, 20.302], [-1.593, 9.664, 20.472], [-6.943, 7.836, 20.627], [-2.008, 3.068, 21.577], [-3.456, 6.911, 21.464], [-4.76, 10.87, 21.866]]}, "structure_relaxed_in_r2scan": {"lattice_angstrom": [[4.015, 5.667, 0.0], [-8.029, 5.667, 0.0], [-0.941, 2.859, 38.506]], "species": ["Ir", "Ir", "Ir", "Te", "Te", "Te", "Te", "Te", "Te", "Al", "Al", "As", "Al", "As", "As", "As", "Ga", "As", "Ga", "Ga", "Al", "Al", "Al", "As", "As", "As", "Ga", "As", "Ga", "As", "Ga", "As", "Al", "Al", "Al", "As", "As", "As", "Ga", "As", "Ga", "As", "Ga", "As", "Al", "Al", "Al", "As", "As", "As", "Ga", "As", "Ga", "As", "Ga", "As", "Al", "Al", "Al", "As", "As", "As", "Ga", "As", "Ga", "As", "Ga", "As", "As", "As", "As", "Al", "Al", "Al", "Ga", "Ga", "As", "Ga", "As", "As", "As", "Al", "As", "Te", "Al", "Al", "Te", "Te", "Te", "Te", "Te", "Ir", "Ir", "Ir", "Te", "Te", "Te", "Te", "Te", "Te", "Ir", "Ir", "Ir", "Te", "Te", "Te", "Te", "Te", "Te"], "cartesian_positions_angstrom": [[-3.089, 10.088, -15.718], [-0.616, 2.405, -15.861], [-1.956, 6.108, -15.753], [-1.142, 8.449, -14.799], [0.024, 4.699, -14.861], [-6.502, 6.932, -14.687], [1.916, 7.21, -13.915], [-3.399, 6.094, -13.511], [-4.155, 9.901, -12.438], [-6.244, 8.213, -12.263], [-2.073, 8.275, -12.274], [0.008, 4.264, -12.107], [-2.007, 2.986, -11.822], [-4.096, 4.21, -11.774], [-6.063, 7.057, -10.086], [-1.97, 7.141, -10.07], [0.02, 5.707, -10.077], [2.04, 7.071, -9.97], [-4.032, 11.272, -10.055], [-3.997, 5.737, -9.922], [-6.062, 8.483, -8.065], [-1.988, 8.505, -8.034], [-1.994, 2.84, -8.001], [-0.003, 4.27, -8.059], [-4.027, 9.87, -8.041], [-4.002, 4.256, -7.984], [-4.015, 5.667, -6.022], [-2.007, 7.089, -6.022], [4.015, 5.667, -6.022], [-6.022, 7.089, -6.022], [0.0, 5.667, -6.022], [-2.007, 1.422, -6.022], [-2.007, 8.5, -4.015], [2.007, 2.833, -4.015], [-2.007, 2.833, -4.015], [-4.015, 4.245, -4.015], [-4.015, 9.911, -4.015], [0.0, 4.245, -4.015], [-4.015, 5.667, -2.007], [-2.007, 7.089, -2.007], [4.015, 5.667, -2.007], [-6.022, 7.089, -2.007], [0.0, 5.667, -2.007], [-2.007, 1.422, -2.007], [-2.007, 8.5, 0.0], [-6.022, 8.5, 0.0], [-2.007, 2.833, 0.0], [-4.015, 4.245, 0.0], [-4.015, 9.911, 0.0], [0.0, 4.245, 0.0], [-4.015, 5.667, 2.007], [-2.007, 7.089, 2.007], [4.015, 5.667, 2.007], [-6.022, 7.089, 2.007], [0.0, 5.667, 2.007], [-2.007, 1.422, 2.007], [-2.007, 8.5, 4.015], [-6.022, 8.5, 4.015], [-2.007, 2.833, 4.015], [-4.015, 4.245, 4.015], [-4.015, 9.911, 4.015], [0.0, 4.245, 4.015], [-4.015, 5.667, 6.022], [-2.007, 7.089, 6.022], [4.015, 5.667, 6.022], [-6.022, 7.089, 6.022], [0.0, 5.667, 6.022], [-2.007, 1.422, 6.022], [0.006, 4.249, 7.976], [-4.017, 4.196, 7.999], [-4.017, 9.936, 8.062], [-6.014, 8.512, 8.006], [-2.041, 8.49, 8.064], [-1.982, 2.813, 8.065], [-0.007, 5.743, 9.896], [-4.06, 5.666, 9.936], [-6.033, 7.101, 9.988], [-3.985, 11.294, 10.147], [-2.055, 7.074, 10.094], [2.046, 7.081, 10.109], [0.018, 4.227, 11.758], [-5.944, 8.611, 11.923], [-3.919, 9.898, 12.21], [-4.111, 4.311, 12.219], [-1.956, 2.848, 12.132], [-2.061, 8.137, 12.352], [0.051, 6.066, 13.598], [-6.165, 6.946, 13.901], [-3.185, 6.956, 14.671], [-1.902, 2.832, 14.797], [-4.711, 10.408, 14.998], [-1.314, 5.278, 15.718], [0.086, 1.437, 15.854], [-2.813, 9.064, 16.127], [0.587, 3.846, 16.957], [-0.732, 7.629, 16.966], [-6.091, 5.687, 17.185], [-1.303, 1.078, 18.112], [-2.61, 4.838, 18.003], [-4.158, 8.65, 18.297], [-2.17, 7.216, 19.199], [-7.521, 5.297, 19.398], [-0.714, 3.394, 19.253], [-0.236, 5.764, 20.39], [-1.596, 9.479, 20.481], [-6.87, 7.638, 20.504], [-2.011, 2.879, 21.523], [-3.464, 6.689, 21.468], [-4.756, 10.634, 21.7]]}}], "notes_on_the_results": {"notes": ["the search could add or remove atoms at the chemical potentials given, as if from a reservoir, and the interface energy includes what that gained; had the two crystals been their only source, with pure elements left over or the alloy's proportions shifted, the same cells would give 0.66 J/m², or less if those elements reacted in turn"]}, "run_times": ["structure search with the learned potential PET-MAD, 2 runs (80 to 109 atoms): 241 to 403 s each on 16 vCPUs (AMD EPYC, Intel Xeon).", "r²SCAN relaxation in our DFT code, 2 runs (80 to 109 atoms): 106 to 197 s each on 16 vCPUs (AMD EPYC).", "r²SCAN single point in our DFT code (80 atoms): 257 s on 16 vCPUs (AMD EPYC).", "r²SCAN single point in our DFT code (109 atoms): 139 s on 16 vCPUs (AMD EPYC)."]}